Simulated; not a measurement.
{"formula": "FeBr2·4H2O", "space_group": "P2_1/c", "property": "magnetic ground state among collinear orders", "method": {"name": "r²SCAN+U+rVV10 (U = 2.5 eV on Fe)", "program": "dft", "known_error": "On oxides and halides with a U in our tests, it told rightly whether a magnet has a net moment or is an antiferromagnet in 158 of 184, missed measured ordered moments by 0.3 μB on average, and gave an order to 10 of 11 that really have none. Its competing phases and elements may have used any of our builds. Put on one zero, their energies agreed within 0.13 meV per atom in nine of ten, but about one magnetic run in fifty ended in another state."}, "notes": ["The moments are spins alone, and a site's is that within a sphere whose radius is about 0.4 of its atom's shortest bond.", "In our tests on oxides, the gap in r²SCAN with a U missed measured ones by 0.5 eV on average, and was about as often too wide as too narrow."], "caution": "Some of these results are doubtful; see the notes after them.", "structure": {"cell": {"a": 6.114, "b": 6.973, "c": 8.609, "beta": 110.57}, "sites": [["Fe", "2a", 0, 0, 0], ["O", "4e", 0.0006, 0.0002, 0.246], ["O", "4e", 0.2351, 0.2263, 0.0582], ["H", "4e", 0.1076, 0.5681, 0.213], ["H", "4e", 0.1099, 0.5671, 0.8409], ["H", "4e", 0.3406, 0.2341, 0.9954], ["H", "4e", 0.3402, 0.2343, 0.1738], ["Br", "4e", 0.3405, 0.7373, 0.0848]], "relaxed_in": "r²SCAN+U+rVV10 (U = 2.5 eV on Fe)", "starting_structure": "a calculated one from the Materials Project"}, "values": {"magnetic_order": "ferromagnetic", "kind_of_order_is_decided_in_this_method": false, "net_moment_μB_per_formula_unit": 4.0, "magnetisation_T": 0.27, "site_moments_μB": {"Fe": 3.47}, "list_of_orders": [{"order": "spins opposed in half of the Fe–Fe pairs at 5.54 Å, all at 6.11 Å and all at 6.97 Å", "energy_meV_per_magnetic_atom": -0.5}, {"order": "spins opposed in all of the Fe–Fe pairs at 5.54 Å, all at 6.11 Å and none at 6.97 Å", "energy_meV_per_magnetic_atom": -0.4}, {"order": "spins opposed in half of the Fe–Fe pairs at 5.54 Å, all at 6.11 Å and none at 6.97 Å", "energy_meV_per_magnetic_atom": -0.4}, {"order": "spins opposed in none of the Fe–Fe pairs at 5.54 Å, all at 6.11 Å and none at 6.97 Å", "energy_meV_per_magnetic_atom": -0.4}, {"order": "parallel spins", "energy_meV_per_magnetic_atom": 0}]}, "ground_state": {"method": "r²SCAN+U+rVV10", "program": "dft", "energy_above_hull_meV_per_atom": 0}, "notes_on_the_results": {"notes": ["By their coarse meshes of k-points, the list's energies can be several meV off.", "The lowest orders that were compared lie within 1 meV per magnetic atom of each other, so in this method the crystal would order only below about 10 K, if at all, unless other pairs of spins couple more strongly.", "The magnetic order is undecided, since the lowest states are too close to rank with confidence. One of them has opposed spins and no net moment, and the values are for another.", "No state is clearly lower than this one, of those found from 14 collinear starts. The list's distances and energies, per Fe, are from rougher runs with fewer k-points, on the structure relaxed from parallel spins. With the full k-points, and relaxed only where that promised a gain, the best other state lies 0.5 meV per Fe lower. That is so slight that parallel spins are shown by convention. The gap depends on the order: in r²SCAN+U+rVV10 and on the same k-points, another state, with opposed spins and no net moment, has a gap that is 0.06 eV wider. The list leaves out further states, from −0.3 up.", "The electrons with a U may settle in several states, and this is the lowest that a search found in this cell."]}}